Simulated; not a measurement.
{"formula": "AlV4S8", "space_group": "F-43m", "property": "relaxed structure and ground state", "method": {"name": "PBE", "program": "dft", "in_general": "The crystal is relaxed with density functional theory in a plane-wave PAW code, using PBE, a GGA functional, with spin. DFT starts from a learned potential's guess (PET-MAD or PET-OMat) where that lies near the starting structure, and from the starting structure too where the guess goes far. A few collinear magnetic orders are tried wherever a moment survives, and the relaxation keeps the starting symmetry unless such an order lowers it. All this is at 0 K, for perfectly ordered crystals, without zero-point energy, spin–orbit coupling, a Hubbard U or long-range dispersion forces.", "caveats": ["The ground state's runs didn't search the filling of the open d or f shell, so a state of lower energy, perhaps with a gap, may have been missed."]}, "notes": ["The V ions lie on a symmetry axis with their d level partly filled, and no run started from a Jahn–Teller distortion that alternates from ion to ion. So PBE could have missed a gap that needs such a distortion, or an order of the orbitals or charges."], "values": {"volume_Å3_per_atom": 17.64, "density_g_per_cm3": 3.53, "formation_energy_eV_per_atom": -0.997, "band_gap_eV": 0.0, "magnetic_order": "ferromagnetic", "net_spin_moment_μB_per_formula_unit": 5.0, "largest_atomic_spin_moment_μB": 1.06}, "structure": {"cell": {"a": 9.717}, "sites": [["Al", "4a", 0, 0, 0], ["V", "16e", 0.394, 0.394, 0.394], ["S", "16e", 0.1353, 0.1353, 0.1353], ["S", "16e", 0.6288, 0.6288, 0.6288]], "relaxed_in": "PBE", "starting_structure": "a calculated one from the Materials Project", "before_relaxation": {"space_group": "F-43m", "cell": {"a": 9.713}, "sites": [["Al", "4a", 0, 0, 0], ["V", "16e", 0.3944, 0.3944, 0.3944], ["S", "16e", 0.1354, 0.1354, 0.1354], ["S", "16e", 0.6293, 0.6293, 0.6293]]}}, "notes_on_the_results": {"notes": ["Relaxed AlV₄S₈: space group F-43m, 13 atoms in the primitive cell, 17.64 Å³ per atom, 3.53 g/cm³", "Neighbours: Al has 4 S at 2.28 Å [AlS₄ tetrahedron]. V has 6 S (3 at 2.30 and 3 at 2.55 Å) and 3 V at 2.91 Å [VS₆ octahedron, uneven bonds, angles 76 to 100°]. S1 has 1 Al at 2.28 Å and 3 V at 2.55 Å. S2 has 3 V at 2.30 Å.", "Formation energy: −0.997 eV per atom, from fcc Al (space group Fm-3m), bcc V (space group Im-3m) and orthorhombic S₈ (space group Fddd).", "Magnetism: undecided, since the lowest states are too close to rank with confidence. One has a net moment of 1.0 μB per formula unit, and the results here are for another, which is ferromagnetic, with a net moment of 5.00 μB per formula unit (μ₀M = 0.254 T). The moments within atomic spheres, whose radii are about 0.4 of each atom's shortest bond and so grow with it, are V 1.06, S1 −0.03, S2 −0.04 μB.", "This is the lowest state found from six collinear starts. On the structure relaxed from parallel spins, rougher runs with fewer k-points give the states these energies in meV per V, by the share of V–V pairs that are opposed: parallel, 0; none at 2.91 Å, 2/3 at 3.96 Å and 2/3 at 5.97 Å, +13.7; 2/3 at 2.91 Å, 2/3 at 3.96 Å and 2/3 at 5.97 Å (0.4 to 0.8 μB on V), +24; 2/3 at 2.91 Å, 2/3 at 3.96 Å and 1/3 at 5.97 Å (0.6 μB on V), +26. With each relaxed and with the full k-points, the best other state lies 3.4 meV per V higher. The list leaves out further states, from +27 up.", "Band gap (PBE): none, so it is a metal. The density of states at the Fermi level, averaged over about 0.1 eV, is 0.29 per eV per atom. Its spin polarisation is 99%, in favour of the minority spin. It is a half-metal: the majority spin has a gap of 0.90 eV, with the Fermi level 0.19 eV above the gap's lower edge."]}, "run_times": {"this_calculation": ["PBE single point, 5 runs (13 atoms): from 8 s (5×5×5 k-mesh, spin-polarised, light settings) to 25 s (7×7×7 k-mesh, spin-polarised) on 4 vCPUs, summing to 69 s.", "PBE single point, 5 runs (spin-polarised): from 8 s to 60 s (both of those: 26 atoms, 108 k-points, light settings) on 16 vCPUs, summing to 2.1 min.", "PBE relaxation, 4 runs (spin-polarised): from 12 s (13 atoms, 6×6×6 k-mesh, 6 steps) to 57 s (26 atoms, 96 k-points, 5 steps) on 16 vCPUs (Intel Xeon), summing to 2.2 min.", "PBE relaxation (13 atoms, 6×6×6 k-mesh, 5 steps): 12 s on 4 vCPUs (AMD EPYC).", "PBE single point (13 atoms, 5×5×5 k-mesh, spin-polarised, light settings): 30 s on 4 vCPUs (AMD EPYC).", "PBE single point (13 atoms, 5×5×5 k-mesh, spin-polarised, light settings): 23 s on 16 vCPUs (AMD EPYC).", "PBE single point with band energies (13 atoms, 7×7×7 k-mesh, bands at 45 k-points, spin-polarised): 11 s on 16 vCPUs (Intel Xeon).", "PBE single point with band energies (13 atoms, 7×7×7 k-mesh, bands at 32 k-points, spin-polarised): 28 s on 4 vCPUs (AMD EPYC).", "Together these used 87 vCPU-minutes."]}}